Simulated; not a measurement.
{"formula": "Na3YI6", "space_group": "C2", "property": "refractive index and optical absorption", "method": {"name": "r²SCAN+rVV10 by independent particles, moved to HSE06's gap, without excitons, local fields, phonons or spin–orbit coupling", "program": "dft", "known_error": "In our tests on 54 crystals with direct gaps over 1.2 eV, it missed the refractive index measured below the gap by 3% on average, while Abbe numbers were about a quarter too high, and absorption near the edge was often only half the measured."}, "notes": ["If p, d or f levels of I form a band edge, spin–orbit coupling mixes them, which can brighten a weak or forbidden transition, though not one that parity forbids, and can shrink the spread between polarisations.", "The onsets rest on HSE06's gap, which is too narrow in such halides, and leave out excitons, which lower a real edge and so take back part of that error. In our tests on five, that gap lay from 1.5 eV under the measured edge of absorption to 0.3 above it.", "Coordinates of k are in the reciprocal axes of the conventional cell.", "The remaining notes are on the crystal's structure and ground state.", "The gap of a halide in r²SCAN+rVV10 is typically 25 to 35% too narrow, by our tests.", "With spin–orbit coupling a gap in r²SCAN+rVV10 is usually too narrow, so it needn't be nearer the real one than the gap without."], "caution": "Some of these results are doubtful; see the notes after them.", "values": {"refractive_index_at_long_wavelengths": 1.92, "electronic_permittivity": 3.69, "refractive_index_at_589_nm": 1.98, "birefringence_at_long_wavelengths": 0.006, "birefringence_at_589_nm": 0.007, "abbe_number": 21, "onset_of_direct_absorption_at_1_per_μm_eV": 4.45, "onset_above_band_gap_eV": 0.21, "onset_of_direct_absorption_at_10_per_μm_eV": 4.58, "direct_absorption_at_589_nm_per_μm": 0, "efficiency_of_an_ideal_solar_cell_0.5_μm_thick_by_direct_absorption_percent": 0.0}, "structure": {"cell": {"a": 7.752, "b": 13.359, "c": 7.692, "beta": 110.04}, "sites": [["Na", "2a", 0, 0, 0], ["Na", "2a", 0, 0.3352, 0], ["Na", "2b", 0, 0.8382, 0.5], ["Y", "2a", 0, 0.6671, 0], ["I", "4c", 0.2374, 0.6675, 0.7575], ["I", "4c", 0.2435, 0.8267, 0.2472], ["I", "4c", 0.2434, 0.508, 0.2468]], "relaxed_in": "r²SCAN+rVV10", "starting_structure": "a guess, made by putting other elements into another crystal's structure, and relaxing or resizing it with learned potentials"}, "ground_state": {"method": "r²SCAN+rVV10", "program": "dft", "energy_above_hull_meV_per_atom": 9, "magnetic_order": "none"}, "notes_on_the_results": {"notes": ["Every transition is moved up by 0.63 eV, which makes the least direct gap 4.31 eV, as in HSE06. The band gap in HSE06 is 4.24 eV, and without phonons nothing is absorbed between the two.", "The transition across r²SCAN+rVV10's least direct gap, at the zone-boundary point k = (0, 1, 0), is weak: its Kane energy 2|p|²/m is 0.09 eV, as a mean over polarisations. The first transition at that point whose mean Kane energy is 1 eV or more lies 0.71 eV higher.", "Some polarisation reaches 1 per μm at 4.37 eV, and at 4.50 eV all of them do, a spread of 0.13 eV. The first polarisation lies at 43° from a and the last along b, 90° apart.", "Up to 11 eV, the mean ε₂, smoothed by 0.1 eV, has peaks of 4.7 at 5.1 eV, 6.9 at 7.9 eV and 5.6 at 9.1 eV.", "Spin–orbit coupling, which is left out, narrows the least direct gap by 0.19 eV, and may move the onsets by as much."]}, "run_times": {"this_property": ["HSE06 single point with band energies (10 atoms, 20 k-points, bands at 4 k-points): 16 s on 16 vCPUs (AMD EPYC).", "r²SCAN+rVV10 single point with independent-particle optics (10 atoms, 60 k-points, 139 bands, k·p interpolation between the k-points): 2.5 min on 4 vCPUs (Intel Xeon).", "r²SCAN+rVV10 single point with independent-particle optics (10 atoms, 60 k-points, 1 k-point for the optics, 35 empty bands): 1.8 min on 4 vCPUs (Intel Xeon).", "Together these used 21 vCPU-minutes."]}}